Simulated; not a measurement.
{"formula": "ZnGa2O4", "space_group": "Imma", "property": "point defect", "of": {"defect": "Si on Ga's site", "site": ["Ga", "4e", 0, 0.25, 0.6347]}, "method": {"name": "DD-RSH-CAM supercell at one k-point, with the atoms held where r²SCAN left them after a search in PBEsol, and corrected for its size", "program": "VASP 6.6.1, with our DFT code for the band gap and the permittivities, and pydefect 0.10.1 for the correction", "known_error": "Seventeen donors' levels were 0.19 eV from measured ones on average, but the six deeper than 0.1 eV were 0.4 off and the worst 1.7."}, "notes": ["Charges from +1 to −1 were calculated, in a supercell of 84 atoms whose images lie 10.2 Å apart. There, at one mean-value k-point, away from Γ, VASP relaxed twelve defect structures with PBEsol, and then, with r²SCAN, the best at each charge that the defect held. A relaxation stops, often at its first step in the second functional, once it is predicted to gain under 4 meV more in the first or 8 meV in the second, and that gain is counted. One that runs out of steps may have up to 50 meV left. The size correction (after Kumagai and Oba) uses a static permittivity of 10.8 to 11.9 by axis. Of two sites it is on the one that is lowest at a charge of +1, by 0.23 eV in PBEsol. Its other charges were started only there, and on another site its levels may differ.", "Only the nearest neighbours are listed, so longer bonds may be left out.", "The remaining notes are on the crystal's structure and ground state.", "The gap of an oxide of Zn, Cd, In or tetravalent Sn in r²SCAN is often half the real one."], "caution": "Some of these results are doubtful; see the notes after them.", "values": {"host_band_gap_eV": 4.87, "stable_charges": [1, 0], "transition_levels": [{"charges": "+1/0", "above_valence_band_eV": 4.84, "below_conduction_band_eV": 0.03, "kind": "shallow donor"}]}, "structure": {"cell": {"a": 5.811, "b": 5.934, "c": 8.328}, "sites": [["Zn", "4c", 0.25, 0.25, 0.25], ["Ga", "4a", 0, 0, 0], ["Ga", "4e", 0, 0.25, 0.6347], ["O", "8h", 0, 0.005, 0.2354], ["O", "8i", 0.2352, 0.25, 0.9979]], "relaxed_in": "r²SCAN", "starting_structure": "a guess, made by putting other elements into another crystal's structure, and relaxing or resizing it with learned potentials"}, "ground_state": {"method": "r²SCAN", "program": "our DFT code", "energy_above_hull_meV_per_atom": 57, "magnetic_order": "none"}, "notes_on_the_results": {"notes": ["VASP then ran DD-RSH-CAM on three of the defect's structures and on the perfect cell, with the atoms held. Those are the states that were stable in r²SCAN or might become so, and the hybrid hasn't tested any other charge. The valence-band top is the perfect cell's highest level, moved by r²SCAN's step from its k-point to the true top, and the gap of 4.9 eV is DD-RSH-CAM's by our DFT code. DD-RSH-CAM's share of exact exchange falls from 100% at short range to 25% at long range, which is the inverse of the crystal's electronic permittivity, and is half way between at 0.3 Å.", "As the Fermi level rises through the gap, the defect's charge goes from +1 to 0. (+1/0) is shallow: no deeper state of its electron was found, and a hydrogen-like model with a calculated band mass of 0.26 free-electron masses binds it by roughly 0.027 eV. No negative state was found to be stable in the gap.", "Counting from the valence-band top, the study from r²SCAN's energies, in HSE06's gap of 3.4 eV, has (+1/0) shallow, about 0.027 eV from the conduction-band bottom by a hydrogen-like model.", "At a charge of +1, it has 4 O at 1.66 to 1.69 Å, where Ga had 4 O at 1.86 to 1.89 Å.", "In DD-RSH-CAM some of the charge is in a band at a charge of 0, so that state is left out.", "At a charge of −1 the extra electrons spread widely from each of the search's usual starting structures that settled in PBEsol, whose conduction band lies too low. So four distorted starting structures were relaxed again at a k-point where that band lies 0.91 eV higher. The lowest structure that kept those electrons localised was relaxed in r²SCAN at the usual k-point, and kept them there too.", "These further numbers aren't settled. A state at a charge of 0 isn't counted, since some of the charge is in a band. If it is counted, then by DD-RSH-CAM's own states, at +1, 0 and −1, (+1/0) lies 0.54 eV inside the conduction band. The energy of so spread an electron depends on the cell. At its one k-point, the perfect crystal's lowest empty level lies 1.22 eV above the conduction-band bottom, and the electron gains up to 0.47 eV by exchange with itself.", "A shallow level's depth isn't the hybrid's own, since the model takes its mass and permittivity from the study in r²SCAN. In our tests on nine oxides of Zn, Cd or main-group metals, DD-RSH-CAM's gap was always wider than the measured one, by 0.7 eV on average. So this gap may be too wide, and levels may lie nearer one edge or both than is given.", "The remaining notes are on the crystal's structure and ground state.", "The crystal lies 57 meV per atom above another structure of this formula, one from the Materials Project in space group Fd-3m."]}, "run_times": {"this_property": ["Our DFT code, r²SCAN DFPT permittivity and Born charges with their ground state (14 atoms, 5×5×5 k-mesh, further k-points of its own for the field's response): 24 s on 16 vCPUs (AMD EPYC).", "Our DFT code, RPA@r²SCAN dielectric matrix at one q-point with its ground state (14 atoms, 4 k-points, 1,289 empty bands, 150 eV screening cutoff): 23 s on 16 vCPUs (AMD EPYC).", "Our DFT code, DD-RSH-CAM single point (14 atoms, 4×4×4 k-mesh): 33 s on 16 vCPUs (AMD EPYC).", "Our DFT code, DD-RSH-CAM's screened stand-in single point with band energies (14 atoms, 4×4×4 k-mesh, bands at 1 k-point): 41 s on 16 vCPUs (AMD EPYC).", "Our DFT code, r²SCAN single point (14 atoms, 4×4×4 k-mesh): 8 s on 4 vCPUs (AMD EPYC).", "Our DFT code, HSE06 single point (14 atoms, 4×4×4 k-mesh): 16 s on 16 vCPUs (AMD EPYC).", "Our DFT code, r²SCAN single point with band energies (14 atoms, 5×5×5 k-mesh, bands at 4 k-points): 12 s on 4 vCPUs (AMD EPYC).", "Our DFT code, r²SCAN DFPT Γ-point phonons, permittivity and Born charges with their ground state (14 atoms, 5×5×5 k-mesh, further k-points of its own for the field's response): 43 s on 16 vCPUs (AMD EPYC).", "pydefect, finite-size charge corrections, 14 runs: 2 to 3 s each on 4 vCPUs, summing to 30 s.", "Its runs, timed or not, include those on the perfect crystal, and the semilocal search for the defect's structures."]}}